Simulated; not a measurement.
{"formula": "ZrP2O6F2", "space_group": "P-3m1", "property": "refractive index and optical absorption", "method": {"name": "r²SCAN+rVV10 by independent particles, moved to HSE06's gap, without excitons, local fields, phonons or spin–orbit coupling", "program": "dft", "known_error": "In our tests on 54 crystals with direct gaps over 1.2 eV, it missed the refractive index measured below the gap by 3% on average, while Abbe numbers were about a quarter too high, and absorption near the edge was often only half the measured."}, "notes": ["Local fields would lower the index and the absorption most for light polarised perpendicular to its layers. In our tests on four layered semiconductors, that index less the one within the layers was 0.2 to 0.6 too high, so a large birefringence may be half the real one, and a small one many times too small or of the wrong sign.", "The remaining notes are on the crystal's structure and ground state.", "The gap in r²SCAN+rVV10 is typically 20 to 30% too narrow, by our tests."], "caution": "The crystal's structure or ground state is in some doubt; see the notes after the results.", "structure": {"cell": {"a": 5.464, "c": 5.695}, "sites": [["Zr", "1a", 0, 0, 0], ["P", "2d", "1/3", "2/3", 0.2771], ["O", "6i", 0.1796, 0.8204, 0.2067], ["F", "2d", "1/3", "2/3", 0.549]], "relaxed_in": "r²SCAN+rVV10", "starting_structure": "a calculated one, made by putting other elements into a structure from the Materials Project or the Crystallography Open Database and relaxing it with the learned potential PET-OMat"}, "values": {"refractive_index_at_long_wavelengths": 1.62, "electronic_permittivity": 2.64, "refractive_index_at_589_nm": 1.64, "refractive_index_at_589_nm_by_polarisation": {"across c": 1.67, "along c": 1.59}, "birefringence_at_long_wavelengths": 0.069, "birefringence_at_589_nm": 0.074, "abbe_number": 53, "onset_of_direct_absorption_at_1_per_μm_eV": 6.59, "onset_above_band_gap_eV": 0.59, "onset_of_direct_absorption_at_10_per_μm_eV": 6.88, "direct_absorption_at_589_nm_per_μm": 0, "efficiency_of_an_ideal_solar_cell_0.5_μm_thick_by_direct_absorption_percent": 0.0}, "ground_state": {"method": "r²SCAN+rVV10", "program": "dft", "energy_above_hull_meV_per_atom": 0, "magnetic_order": "none"}, "notes_on_the_results": {"notes": ["Every transition is moved up by 1.20 eV, which makes the least direct gap 6.00 eV, as in HSE06. That is also its band gap.", "The transition across r²SCAN+rVV10's least direct gap, at Γ, is forbidden or nearly so: its Kane energy 2|p|²/m is under 0.01 eV. The first transition at that point whose mean Kane energy is 1 eV or more lies 0.95 eV higher.", "Direct absorption that is under 1 per μm, but can still matter in a thick piece, begins at the least direct gap of 6.00 eV.", "Some polarisation reaches 1 per μm at 6.58 eV, and at 6.68 eV all of them do, a spread of 0.10 eV. By axis, it is first reached at 6.58 eV across c and 6.68 eV along c.", "Up to 13 eV, the mean ε₂, smoothed, has a peak of 4.1 at 7.5 eV.", "The onsets share the error of HSE06's gap. In our tests on crystals other than halides to which it gave 4 to 6 eV, HSE06 missed 14 measured band gaps by 0.4 eV on average, nearly always too narrow, and 28 edges of absorption by as much, either way.", "The remaining notes are on the crystal's structure and ground state.", "The crystal's relaxation moved far from the starting structure."]}, "run_times": {"this_property": ["HSE06 single point with band energies (11 atoms, 48 k-points, bands at 1 k-point): 11 s on 16 vCPUs (AMD EPYC).", "r²SCAN+rVV10 single point with independent-particle optics, 2 runs (11 atoms, 5×5×5 k-mesh): 10 s (1 k-point for the optics, 26 empty bands) and 3.3 min (38 empty bands) on 4 vCPUs (AMD EPYC).", "Together these used 17 vCPU-minutes."]}}